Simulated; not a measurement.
{"formula": "Sc4Co3Ir", "space_group": "Pmmm", "property": "Bader charges", "method": {"name": "r²SCAN, with Bader's analysis of the density", "program": "our DFT code", "known_error": "In our tests on over 100 crystals, our DFT code's and VASP's mean charges of an element differed by 0.01 e in the median, and by about 0.3 e at most, in perchlorates, where our DFT code's match a calculation with all the electrons."}, "notes": ["Sites are numbered by element in the order of the structure's list, and are given only where an element's atoms differ by 0.05 e or more.", "A Bader charge is not an oxidation state: in a salt it's usually smaller, and in an alloy it also counts how the atoms share the space.", "Our own script averages the atoms' charges, and gives any maximum of the density on a bond between two like atoms of a non-metal or metalloid to those atoms.", "Electrons between the atoms, as in an electride, count as an atom's unless the density has a maximum there.", "The values leave out spin–orbit coupling.", "The remaining notes are on the crystal's structure and ground state.", "r²SCAN puts the magnetic metals Cr, Fe and Co too low in energy beside many of their compounds, so one that has been made can seem unstable, most of all where that element is among its competing phases.", "r²SCAN can give a metal moments that are too large, or that the real one lacks, and can choose the wrong order."], "caution": "The crystal's structure or ground state is in some doubt; see the notes after the results.", "values": {"mean_charges_e": {"Sc": 1.48, "Co": -1.3, "Ir": -2.03}, "charges_of_unlike_sites_e": {"Sc1": 1.44, "Sc2": 1.53, "Sc3": 1.48, "Co1": -1.43, "Co2": -1.23}, "mean_basin_volumes_Å3": {"Sc": 10.4, "Co": 19.8, "Ir": 25.4}}, "structure": {"cell": {"a": 3.169, "b": 4.47, "c": 8.941}, "sites": [["Sc", "1a", 0, 0, 0], ["Sc", "1c", 0, 0, 0.5], ["Sc", "2r", 0, 0.5, 0.2462], ["Co", "1f", 0.5, 0.5, 0], ["Co", "2s", 0.5, 0, 0.2487], ["Ir", "1h", 0.5, 0.5, 0.5]], "relaxed_in": "r²SCAN", "starting_structure": "a calculated one from the Alexandria database"}, "ground_state": {"method": "r²SCAN", "program": "our DFT code", "energy_above_hull_meV_per_atom": 12, "magnetic_order": "antiferromagnetic"}, "notes_on_the_results": {"notes": ["The remaining notes are on the crystal's structure and ground state.", "In its magnetic order, a distortion strains the crystal by up to 1.0% and shifts atoms by up to 0.02 Å, which is averaged out in the structure that is given."]}, "run_times": {"this_property": ["Our DFT code, r²SCAN single point with Bader charges (16 atoms, 400 k-points, spin-polarised): 73 s on 16 vCPUs (AMD EPYC)."]}}